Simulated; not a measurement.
{"formula": "BaMnF6", "space_group": "R-3m", "property": "band gap", "method": {"name": "HSE06, without phonons or spin–orbit coupling", "program": "dft", "known_error": "In our tests on 44 magnetic insulators of 3d metals, HSE06 missed the measured gap, mostly an edge of absorption, by 0.7 eV on average, and was usually too wide."}, "notes": ["The least direct gap is taken within one spin.", "Excitations within a partly filled d shell can absorb light far below this gap.", "Coordinates of k are in the reciprocal axes of the conventional cell.", "The remaining notes are on the crystal's structure and ground state.", "r²SCAN+U can choose the wrong magnetic order, or give one to a crystal that really has none."], "caution": "The crystal's structure or ground state is in some doubt; see the notes after the results.", "structure": {"cell": {"a": 7.348, "c": 7.07}, "sites": [["Ba", "3a", 0, 0, 0], ["Mn", "3b", 0, 0, 0.5], ["F", "18h", 0.114, 0.886, 0.6533]], "relaxed_in": "r²SCAN+U (U = 1.7 eV on Mn)", "starting_structure": "a calculated one, made by putting other elements into a structure from the Materials Project or the Crystallography Open Database and relaxing it with the learned potential PET-OMat"}, "values": {"band_gap_eV": 5.29, "gap_type": "between opposite spins", "valence_top_at": "Γ", "conduction_bottom_at": "Γ", "least_direct_gap_eV": 5.32, "least_direct_gap_at": "zone-boundary point k = (0.5, 0.5, 0)", "sizes_of_the_largest_moments_within_atomic_spheres_μB": {"Mn": 2.53}}, "ground_state": {"method": "r²SCAN+U", "program": "dft", "energy_above_hull_meV_per_atom": 0, "band_gap_eV": 3.68, "magnetic_order": "ferromagnetic", "kind_of_order_is_decided_in_this_method": false}, "notes_on_the_results": {"notes": ["The valence top is in the minority spin, and the conduction bottom in the other.", "The remaining notes are on the crystal's structure and ground state.", "Learned potentials relaxed some other structures of this formula and put them higher, and DFT didn't calculate them, so one may still be lower.", "The magnetic order is undecided, since the lowest states are too close to rank with confidence.", "The gap depends on the order: in r²SCAN+U and on the same k-points, another state, with opposed spins and no net moment, has a gap that is 0.19 eV wider."]}, "run_times": {"this_property": ["HSE06 single point with band energies (8 atoms, 54 k-points, bands at 2 k-points, spin-polarised): 15 s on 16 vCPUs (AMD EPYC)."]}}